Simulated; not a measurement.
{"formula": "Li2Ca3PuO6", "space_group": "C2/m", "property": "relaxed structure and formation energy", "method": {"name": "r²SCAN", "program": "dft", "known_error": "On compounds of Pa to Cm in our tests, with or without rVV10, it missed over 50 measured formation enthalpies by 0.07 to 0.08 eV per atom and 147 volumes by 2.2% on average."}, "notes": ["A learned potential took the relaxation's first steps, and DFT finished it. No distortion of lower symmetry was looked for, except any that an order of spins or orbitals brings, so the crystal may be unstable against one.", "The values with spin–orbit coupling rest on a further run, with no atom moved and the spins started along c. All the others leave it out. With Pa to Cm we haven't tested the coupling's effect on the formation energy against measurement, and it can differ much between functionals and between programs.", "The hull is built from a list of measured and predicted phases of these elements, in the same method. Most of those were relaxed by a learned potential and then loosely by DFT, which in a few left the potential's cell as it was.", "In our tests the cohesive energies of Th to Cm missed by up to 1 eV per atom.", "The density takes Pu's mass number as 244.", "A label such as Ca1 counts that element's sites, in the structure's order.", "The formation energy is relative to bcc Li, fcc Ca, distorted δ-Pu (not its usual form, antiferromagnetic in r²SCAN, unlike the real metal) and O₂ molecules.", "Our list of phases has no other structure of this formula, so none was compared.", "A partly filled 5f shell has several states in r²SCAN, and a calculation can end in one that is up to 0.1 eV per atom above the lowest, with another gap and another ranking of the magnetic orders.", "The moments on plutonium are the spins alone, without the orbital moment, which opposes the spin and is usually as large or larger. The real moments on plutonium, and their order, may be quite different, or they may vanish.", "Plutonium has no stable isotope, so this crystal is radioactive.", "Its gap is called direct or indirect in the zone of the magnetic cell, which is twice as large as the crystal's primitive cell and folds its bands. r²SCAN puts the filled 5f levels of plutonium too high and the empty ones too low, so the real gap may be much wider than r²SCAN's, as it was by 1.5 to 2 eV in our tests of three dioxides.", "r²SCAN can choose the wrong magnetic order, or give one to a crystal that really has none."], "structure": {"cell": {"a": 5.714, "b": 9.93, "c": 5.735, "beta": 108.74}, "sites": [["Li", "4g", 0, 0.1639, 0], ["Ca", "2c", 0, 0, 0.5], ["Ca", "4h", 0, 0.3251, 0.5], ["Pu", "2b", 0, 0.5, 0], ["O", "4i", 0.2668, 0, 0.2467], ["O", "8j", 0.2434, 0.3415, 0.2459]], "relaxed_in": "r²SCAN", "before_relaxation": {"source": "a calculated one from the Alexandria database", "space_group": "C2/m", "cell": {"a": 5.765, "b": 10.024, "c": 5.744, "beta": 108.97}, "sites": [["Li", "4g", 0, 0.1637, 0], ["Ca", "2c", 0, 0, 0.5], ["Ca", "4h", 0, 0.325, 0.5], ["Pu", "2b", 0, 0.5, 0], ["O", "4i", 0.267, 0, 0.2427], ["O", "8j", 0.242, 0.3419, 0.2446]]}}, "values": {"formation_energy_eV_per_atom": -2.935, "energy_above_hull_meV_per_atom": 65, "cohesive_energy_eV_per_atom": 5.41, "band_gap_eV": 1.29, "gap_is_direct": false, "least_direct_gap_eV": 1.37, "density_g_per_cm3": 5.11, "volume_Å3_per_atom": 12.84, "magnetic_order": "antiferromagnetic", "kind_of_order_is_decided_in_this_method": true, "net_moment_μB_per_formula_unit": 0.0, "formation_energy_with_spin_orbit_eV_per_atom": -2.95, "band_gap_with_spin_orbit_eV": 1.28, "dimensions_of_bonding": 3, "is_polar": false, "nearest_neighbours_Å": {"Pu–O": 2.23, "Ca–O": 2.32, "Li–O": 2.34}, "neighbours": {"Li": "6 O (2 at 2.34, 2 at 2.36 and 2 at 2.40 Å) [LiO₆ octahedron, angles 86 to 93°]", "Ca1": "6 O (4 at 2.32 and 2 at 2.42 Å) [CaO₆ octahedron, angles 85 to 95°]", "Ca2": "6 O (2 at 2.32, 2 at 2.37 and 2 at 2.38 Å) [CaO₆ octahedron, angles 84 to 93°]", "Pu": "6 O (2 at 2.23 and 4 at 2.27 Å) [PuO₆ octahedron]", "O1": "1 Pu at 2.23 Å, 2 Li at 2.36 Å and 3 Ca (2 at 2.38 and 1 at 2.42 Å)", "O2": "1 Pu at 2.27 Å, 3 Ca (2 at 2.32 and 1 at 2.37 Å) and 2 Li at 2.34 and 2.40 Å"}, "shortest_distances_of_other_pairs_Å": {"Ca–Ca": 3.22, "Li–Li": 3.25, "Li–Ca": 3.28, "Li–Pu": 3.29, "Ca–Pu": 3.33}, "lowest_mixture_of_other_formulas": [{"formula": "CaO", "space_group": "Fm-3m", "share_of_atoms": 0.5, "formation_energy_eV_per_atom": -3.219, "structure_is_from": "the Materials Project"}, {"formula": "Li2O", "space_group": "Fm-3m", "share_of_atoms": 0.25, "formation_energy_eV_per_atom": -1.982, "structure_is_from": "the Materials Project"}, {"formula": "PuO2", "space_group": "Fm-3m", "share_of_atoms": 0.25, "formation_energy_eV_per_atom": -3.581, "structure_is_from": "the Materials Project"}], "energy_above_that_mixture_meV_per_atom": 65}, "notes_on_the_results": {"notes": ["Through its 6 O, Li shares edges with 3 Li, 6 Ca and 3 Pu, and corners with 6 Ca. Through its 6 O, each Ca shares edges with 4 Li, 6 Ca and 2 Pu, and corners with 4 Li and 2 Pu. Through its 6 O, Pu shares edges with 6 Li and 6 Ca, and corners with 6 Ca."]}, "run_times": {"relaxation_and_ground_state": ["The learned potential PET-OMat, first guess at the structure, which DFT may not use (12 atoms): 7 s on 4 vCPUs (AMD EPYC).", "r²SCAN single point, 5 runs (spin-polarised): from 46 s to 62 s (both of those: 24 atoms, 32 k-points, light settings) on 4 vCPUs (Intel Xeon), summing to 4.4 min.", "r²SCAN single point, 5 runs (spin-polarised): from 17 s (24 atoms, 32 k-points, light settings) to 85 s (24 atoms, 147 k-points) on 16 vCPUs (Intel Xeon), summing to 3.3 min.", "r²SCAN relaxation (12 atoms, 4×4×4 k-mesh, spin-polarised, 7 steps): 66 s on 16 vCPUs (Intel Xeon).", "r²SCAN single point with band energies, 3 runs (24 atoms, spin-polarised): from 25 s (24 k-points, bands at 11 k-points) to 98 s (147 k-points, bands at 76 k-points) on 16 vCPUs (Intel Xeon), summing to 3.2 min.", "r²SCAN+SOC single point with band energies (24 atoms, 24 k-points, bands at 11 k-points): 3.1 min on 16 vCPUs (Intel Xeon).", "Together these used 3.1 vCPU-hours."]}}